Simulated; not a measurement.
{"formula": "RbAc2CoO5", "space_group": "P4/mbm", "property": "Bader charges", "method": {"name": "r²SCAN+U (U = 2.3 eV on Co), with Bader's analysis of the density", "program": "our DFT code", "known_error": "In our tests on over 100 crystals, our DFT code's and VASP's mean charges of an element differed by 0.01 e in the median, and by about 0.3 e at most, in perchlorates, where our DFT code's match a calculation with all the electrons."}, "notes": ["Sites are numbered by element in the order of the structure's list, and are given only where an element's atoms differ by 0.05 e or more.", "A Bader charge is not an oxidation state: in a salt it's usually smaller, and in an alloy it also counts how the atoms share the space.", "Our own script averages the atoms' charges, and gives any maximum of the density on a bond between two like atoms of a non-metal or metalloid to those atoms.", "The values leave out spin–orbit coupling.", "The remaining notes are on the crystal's structure and ground state.", "In our tests on oxides, the gap in r²SCAN with a U missed measured ones by 0.5 eV on average, and was about as often too wide as too narrow.", "With spin–orbit coupling a gap in r²SCAN+U is usually too narrow, so it needn't be nearer the real one than the gap without.", "r²SCAN+U can choose the wrong magnetic order, or give one to a crystal that really has none."], "caution": "The crystal's structure or ground state is in some doubt; see the notes after the results.", "values": {"mean_charges_e": {"Rb": 0.82, "Co": 1.37, "Ac": 2.23, "O": -1.33}, "charges_of_unlike_sites_e": {"O1": -1.47, "O2": -1.3}, "mean_basin_volumes_Å3": {"Rb": 23.2, "Co": 12.1, "Ac": 20.8, "O": 14.4}}, "structure": {"cell": {"a": 7.162, "c": 5.808}, "sites": [["Rb", "2a", 0, 0, 0], ["Co", "2d", 0, 0.5, 0], ["Ac", "4h", 0.1818, 0.6818, 0.5], ["O", "2b", 0, 0, 0.5], ["O", "8k", 0.3755, 0.8755, 0.2317]], "relaxed_in": "r²SCAN+U (U = 2.3 eV on Co)", "starting_structure": "a calculated one from the Alexandria database"}, "ground_state": {"method": "r²SCAN+U", "program": "our DFT code", "energy_above_hull_meV_per_atom": 25, "magnetic_order": "ferromagnetic", "kind_of_order_is_decided_in_this_method": false}, "notes_on_the_results": {"notes": ["The remaining notes are on the crystal's structure and ground state.", "The magnetic order is undecided, since the lowest states are too close to rank with confidence."]}, "run_times": {"this_property": ["Our DFT code, r²SCAN+U single point with Bader charges (18 atoms, 128 k-points, spin-polarised): 58 s on 16 vCPUs (Intel Xeon)."]}}